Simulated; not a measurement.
{"formula": "Ag2P3", "space_group": "C2/m", "property": "phonon spectrum", "method": {"name": "harmonic phonons by finite displacements in r²SCAN", "program": "Our DFT code for the forces and phonopy 4.13 for the interpolation, with our own scripts for the force constants and sums", "known_error": "In our tests of r²SCAN, 11 of 136 crystals with a measured structure had an imaginary mode, and in 7 crystals whose lowest mode was at 20i to 73i cm⁻¹, VASP's lay within 9 cm⁻¹ of it."}, "notes": ["The force constants are from frozen waves at 6 distinct wavevectors, on a superlattice that is at least 9 Å across.", "The LO–TO splitting is from Born charges and ε∞ found by perturbation theory in our DFT code with r²SCAN.", "The zone's boundary is listed only where a wave doubles the cell.", "The dispersion's lines are in the reciprocal axes of the conventional cell, and run from Γ up to the wave that doubles the primitive cell. A point with * is interpolated, which is least sure for the lowest branches, and can make a real mode imaginary. At ζ = 0 the longitudinal modes have their shift for that direction. On a superlattice under 10 Å across, a low mode with * can be off by half or more, as one was in our test of HfVGe.", "A negative frequency is an imaginary one.", "Wavevectors q are in the reciprocal axes of the conventional cell. After ≡ comes the shortest equivalent one."], "caution": "Some of these results are doubtful; see the notes after them.", "values": {"has_imaginary_modes": null, "highest_frequency_cm-1": 474, "optical_frequencies_at_gamma_cm-1": [38, 45, 48, 60, 63, 77, 82, 84, 96, 152, 156, 176, 187, 249, 277, 285, 318, 333, 339, 364, 371, 402, 414, 427, 449, 460, 468], "frequencies_at_zone_boundary_cm-1": {"q = (1, 0, 0) ≡ (0, 1, 0)": [-4, 20, 34, 42, 47, 55, 58, 77, 81, 96, 113, 117, 127, 144, 168, 169, 251, 278, 291, 322, 328, 348, 363, 370, 399, 416, 428, 448, 457, 472], "q = (0, 0, 1/2)": [16, 38, 40, 52, 55, 56, 77, 82, 88, 96, 99, 120, 134, 163, 170, 205, 206, 271, 299, 328, 332, 349, 367, 375, 398, 422, 432, 443, 462, 467], "q = (1/2, 1/2, 1/2)": [30, 43, 48, 49, 55, 72, 74, 80, 84, 95, 111, 124, 126, 156, 182, 210, 216, 242, 285, 320, 338, 350, 368, 380, 393, 423, 428, 440, 466, 474], "q = (1, 0, 1/2) ≡ (0, 1, 1/2)": [34, 39, 47, 52, 55, 58, 78, 81, 88, 89, 96, 104, 106, 163, 194, 200, 231, 261, 301, 321, 336, 343, 371, 374, 394, 424, 434, 441, 460, 470], "q = (1/2, 1/2, 0)": [37, 37, 46, 51, 59, 62, 72, 74, 77, 102, 112, 133, 138, 141, 161, 192, 249, 250, 278, 317, 333, 346, 364, 368, 401, 408, 423, 454, 456, 466]}, "dispersion_cm-1": {"(ζ, 0, 0)": {"ζ = 0": [0, 0, 0, 38, 48, 49, 60, 63, 82, 82, 84, 96, 152, 156, 177, 187, 249, 277, 285, 318, 333, 339, 364, 371, 402, 414, 427, 449, 460, 468], "ζ = 1/2*": [29, 38, 48, 53, 59, 72, 73, 74, 78, 88, 112, 126, 140, 148, 168, 186, 249, 250, 278, 316, 334, 346, 363, 369, 402, 408, 423, 454, 456, 466], "ζ = 1": [-4, 20, 34, 42, 47, 55, 58, 77, 81, 96, 113, 117, 127, 144, 168, 169, 251, 278, 291, 322, 328, 348, 363, 370, 399, 416, 428, 448, 457, 472]}, "(0, ζ, 0)": {"ζ = 0": [0, 0, 0, 38, 45, 48, 60, 66, 77, 82, 84, 96, 152, 156, 176, 188, 249, 277, 285, 318, 333, 339, 364, 371, 402, 414, 427, 449, 460, 468], "ζ = 1/2*": [8, 21, 37, 40, 43, 56, 57, 75, 78, 86, 94, 96, 141, 163, 171, 175, 250, 277, 288, 323, 326, 345, 363, 371, 401, 415, 428, 448, 459, 470], "ζ = 1": [-4, 20, 34, 42, 47, 55, 58, 77, 81, 96, 113, 117, 127, 144, 168, 169, 251, 278, 291, 322, 328, 348, 363, 370, 399, 416, 428, 448, 457, 472]}, "(0, 0, ζ)": {"ζ = 0": [0, 0, 0, 38, 45, 48, 60, 63, 82, 82, 84, 96, 153, 156, 176, 187, 249, 277, 285, 318, 333, 339, 365, 371, 402, 414, 427, 449, 460, 468], "ζ = 1/4*": [33, 34, 39, 47, 49, 57, 68, 81, 82, 85, 96, 106, 136, 150, 169, 201, 229, 277, 292, 322, 334, 343, 370, 370, 400, 418, 429, 445, 464, 465], "ζ = 1/2": [16, 38, 40, 52, 55, 56, 77, 82, 88, 96, 99, 120, 134, 163, 170, 205, 206, 271, 299, 328, 332, 349, 367, 375, 398, 422, 432, 443, 462, 467]}}, "density_of_states": {"bin_width_cm-1": 25, "percent_of_modes": [1, 10, 11, 13, 5, 4, 5, 3, 3, 2, 2, 4, 3, 7, 6, 3, 5, 6, 7], "percent_imaginary": "<0.1"}, "mean_frequency_cm-1": null, "zero_point_energy_meV_per_atom": null, "vibrational_entropy_J_per_K_mol_atoms": null, "isochoric_heat_capacity_J_per_K_mol_atoms": null}, "structure": {"cell": {"a": 5.984, "b": 14.839, "c": 4.681, "beta": 109.64}, "sites": [["Ag", "4e", 0.25, 0.25, 0], ["Ag", "4h", 0, 0.1007, 0.5], ["P", "4i", 0.32, 0, 0.0256], ["P", "8j", 0.1698, 0.3814, 0.6846]], "relaxed_in": "r²SCAN", "starting_structure": "a calculated one, made by putting other elements into a structure from the Materials Project or the Crystallography Open Database and relaxing it with the learned potential PET-OMat"}, "ground_state": {"method": "r²SCAN", "program": "our DFT code", "energy_above_hull_meV_per_atom": 14, "magnetic_order": "none"}, "notes_on_the_results": {"notes": ["It isn't settled whether any mode is imaginary. The lowest calculated mode is 4i cm⁻¹ at the zone-boundary point q = (1, 0, 0) ≡ (0, 1, 0). That mode's stiffness is within the calculation's noise of zero. It has 92% of its kinetic energy on Ag. Ag moves furthest.", "The optical frequencies at Γ are without the shift of the longitudinal modes, which takes none above the highest.", "The sums over the modes don't count as values, since they need every mode to be real, which is in doubt. With every imaginary mode taken as a real one of the same size, the sums over the zone give a mean frequency of 220 cm⁻¹, a zero-point energy of 41.0 meV per atom, and at 298 K an entropy of 32.9 and a heat capacity of 22.0 J/(K·mol of atoms). The lowest gap in the spectrum runs from 301 to 310 cm⁻¹.", "The remaining notes are on the crystal's structure and ground state.", "At its size, the gap in r²SCAN is typically 20 to 40% too narrow, by our tests, and can be under half the real one."]}, "run_times": {"this_property": ["Our DFT code, r²SCAN single point, 79 runs: from 11 s (10 atoms, 320 k-points) to 43 s (20 atoms, 160 k-points) on 16 vCPUs, summing to 35 min.", "Our DFT code, r²SCAN DFPT permittivity and Born charges with their ground state (10 atoms, 135 k-points, further k-points of its own for the field's response): 61 s on 16 vCPUs (Intel Xeon).", "phonopy, phonon spectrum and thermal properties from given force constants (10 atoms): 5 s on 4 vCPUs (AMD EPYC).", "phonopy, phonon density of states from given force constants (10 atoms): 4 s on 4 vCPUs (AMD EPYC).", "phonopy, phonon dispersion from given force constants (10 atoms): 2 s on 4 vCPUs (AMD EPYC).", "Together these used 9.6 vCPU-hours."]}}